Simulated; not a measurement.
{"formula": "Ca3OsN3", "space_group": "P6_3/m", "property": "a calculation that gave no result", "of": {"calculation": "magnetocrystalline anisotropy", "settings": {"functional": "r2SCAN", "self-consistent": false}}, "method": {"name": "magnetocrystalline anisotropy, for the crystal as relaxed in r²SCAN", "program": "dft"}, "notes": ["The remaining notes are on the crystal's structure and ground state.", "The magnetic orders were compared without spin–orbit coupling, which is strong on Os, and can change which is lowest.", "r²SCAN can give a metal moments that are too large, or that the real one lacks, and can choose the wrong order."], "caution": "The crystal's structure or ground state is in some doubt; see the notes after the results.", "structure": {"cell": {"a": 7.375, "c": 4.956}, "sites": [["Ca", "6h", 0.3549, 0.095, 0.25], ["Os", "2c", "1/3", "2/3", 0.25], ["N", "6h", 0.1002, 0.7014, 0.25]], "relaxed_in": "r²SCAN", "starting_structure": "a calculated one, made by putting other elements into a structure from the Materials Project or the Crystallography Open Database and relaxing it with the learned potential PET-OMat"}, "ground_state": {"method": "r²SCAN", "program": "dft", "energy_above_hull_meV_per_atom": 67, "magnetic_order": "antiferromagnetic"}, "notes_on_the_results": {"notes": ["The anisotropy is not settled, since the spins' response to spin–orbit coupling could not be solved.", "The remaining notes are on the crystal's structure and ground state.", "The crystal lies 67 meV per atom above another structure of this formula, one from OQMD in space group Cmcm.", "Spin–orbit coupling takes the ground state's density of states at the Fermi level from 0.26 to 0.34 per eV per atom."]}, "run_times": {"this_calculation": ["r²SCAN single point with force-theorem magnetic anisotropy, stopped by an error (14 atoms, 200 k-points, spin-polarised): 1.7 min on 16 vCPUs (Intel Xeon)."]}}